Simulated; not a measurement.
{"material": "amorphous SiO₂/largely crystalline HfO₂ with an oxide layer of 75% Tc and 25% Be", "family": "dipole layers between amorphous silica and largely crystalline hafnia", "design": {"dopant": "Be", "codopant": "Tc", "share": 75}, "added_cations_1e14_per_cm2": {"Be": 1.81, "Tc": 5.44}, "method": "Learned potentials made this structure. NEP89 quenched the two films, and PET-MAD relaxed them, and then, with every mass set to 25 u, melted the middle of the stack at 5000 K, held it at 3200 K for 4.5 ps, cooled it to 1400 K in 9 ps and then to 100 K, and relaxed it. r²SCAN at 500 eV (PAW, Γ point, dipole correction) then relaxed it for up to 12 steps, towards 0.12 eV/Å. Atoms tagged 0 stayed where the potentials put them, and those tagged 2 moved as one body. The undoped stacks' and crystalline oxides' values were calculated beforehand in the DFT code, with the same PAW files. A threshold shift is the vacuum step of a blank, which is the same stack with a layer of HfO₂, less this stack's. In trials with Tc alone, no chain of bonds joined the silica to the hafnia in 8 of 11 cells. The shift of such a cell is that of two separate faces with the oxide between them, and not of a bonded gate stack.", "check_against_measurements": "This method missed its check: for six elements, differences between mean shifts were 0.32 V off, where 0.25 was allowed and predicting no change gives 0.44. That supports a large change's direction, and not its size. The other quantities are unchecked. No measured shift was compared for Be. No measured shift was compared for Tc.", "limits": "There is no silicon channel, gate metal or fixed charge, and the layer was put at the interface by hand. The potentials have no explicit long-range electrostatics. PET-MAD's energies favour large dipoles more than r²SCAN's do, so it probably exaggerates differences between layers. The slab's free faces can set its gap. The melt's height is fixed by an assumed volume for each oxide, which the added thickness mostly repeats.", "note": "This is one small glass. Its step scatters from glass to glass by 0.6 to 1.2 V, depending on the layer, so only the mean of many is a prediction. A state's shares are as the DFT code divides it among the atoms, and another division would give other shares.", "zero_of_the_shifts": "The blank only adds HfO₂ to HfO₂, which should shift nothing, yet its vacuum step lies 0.26 ± 0.05 V from that of the stack with no layer, for an unknown cause. So the zero of these shifts is unsure by about that much, and those from the blank were mostly more negative than the measured ones.", "left_out_of_the_mean_because": "the gap was under 0.2 eV", "r2SCAN": {"vacuum_step_hafnia_less_silica_eV": -3.014, "slab_gap_eV": 0.05, "highest_filled_state_shares": {"O": 0.95, "Si": 0.05, "Hf": 0.0, "Tc": 0.0, "Be": 0.0}, "lowest_empty_state_shares": {"O": 0.47, "Si": 0.0, "Hf": 0.03, "Tc": 0.49, "Be": 0.01}, "threshold_shift_V": 2.28, "largest_force_left_eV_per_angstrom": 1.513, "dopants": {"Be": {"effective_coordination_number": 3.21, "oxygen_bond_angstrom": 1.583, "share_of_its_oxygens_on_Si": 0.43, "share_of_its_oxygens_on_Hf": 0.14}, "Tc": {"effective_coordination_number": 3.94, "oxygen_bond_angstrom": 1.725, "share_of_its_oxygens_on_Si": 0.16, "share_of_its_oxygens_on_Hf": 0.32}}, "Si_O_Si_bridges": 45, "oxygens_on_one_Si": 7, "O_O_bonds": 0}, "structure_from_the_learned_potentials": {"cell_angstrom": [10.5, 10.5, 31.0], "elements": "O O Si O O O O O O O Si O O O Si Si O O Si Si O O Si Si O O Si O Si Si O Si Si Si Si Si O Si Si O Si O Si O O O O O Si O O O O O O Si O O O O O O O Si O O Si O O O O O O Hf Hf Hf O O O Hf O O O O O Hf O O O Hf Hf Hf O O O Hf O O O O O Hf O O O O O O O Hf O O O O Hf O Hf O O Hf Hf O O O Hf O O O O O Hf O Hf Hf Hf Hf O Hf O O O Hf O Hf O Tc Be O O O O Tc O Tc O O O O O O O O O O O O O O Be O Tc Tc O Tc O", "tags": "1010001011010010111101101000001110001111111110101111000010000010000101112211222121112211111212222121121221212212111112122111222222211112111222211111111111111111111111111111111", "positions_angstrom": [[8.485, 8.823, 9.96], [10.096, 2.97, 5.988], [2.296, 0.178, 10.945], [10.276, 7.886, 8.111], [8.275, 9.634, 7.468], [0.673, 5.413, 7.23], [7.547, 3.399, 10.184], [6.567, 9.819, 5.323], [1.116, 6.304, 9.716], [0.938, 0.431, 11.827], [7.968, 6.648, 6.337], [6.049, 6.268, 13.775], [10.433, 0.871, 7.532], [6.603, 4.826, 8.329], [5.946, 5.859, 15.355], [10.237, 1.318, 5.978], [4.122, 4.928, 12.743], [9.759, 1.917, 10.259], [10.008, 1.173, 11.663], [1.02, 4.955, 10.628], [8.426, 7.992, 5.481], [3.195, 1.532, 10.858], [5.308, 5.987, 12.328], [3.906, 7.888, 7.887], [4.666, 7.382, 11.825], [9.047, 0.356, 5.354], [1.273, 0.52, 8.364], [5.052, 3.951, 6.507], [8.095, 9.594, 5.855], [8.754, 8.41, 8.42], [6.323, 5.5, 11.145], [4.641, 8.729, 10.931], [3.176, 2.718, 9.696], [2.573, 0.771, 5.824], [4.541, 2.48, 6.958], [5.128, 10.182, 5.988], [3.375, 9.592, 11.499], [0.883, 3.573, 13.146], [7.768, 9.43, 11.288], [10.234, 2.44, 12.737], [6.205, 4.343, 9.933], [6.144, 9.472, 11.068], [3.818, 3.631, 13.656], [2.207, 3.998, 10.134], [1.138, 4.921, 12.296], [2.347, 10.496, 7.259], [8.636, 0.255, 11.771], [4.578, 6.407, 7.738], [9.132, 3.372, 9.879], [9.94, 4.525, 10.659], [10.133, 7.046, 13.984], [8.522, 8.718, 15.484], [7.896, 7.128, 7.906], [5.435, 1.147, 6.67], [3.135, 2.264, 6.162], [9.962, 4.317, 6.95], [8.607, 7.539, 18.403], [4.354, 2.448, 8.565], [2.32, 7.533, 7.648], [6.473, 6.124, 5.98], [8.878, 5.3, 6.227], [1.109, 0.936, 5.143], [4.289, 8.423, 9.378], [0.96, 6.769, 8.124], [9.624, 3.639, 8.397], [4.681, 8.892, 6.873], [5.628, 5.337, 7.13], [1.869, 1.977, 8.82], [3.78, 10.468, 5.064], [0.156, 3.919, 14.616], [2.364, 2.936, 13.368], [1.513, 10.036, 9.622], [5.792, 5.754, 23.925], [7.047, 2.252, 25.507], [8.627, 4.055, 20.552], [6.141, 2.3, 21.826], [8.516, 5.757, 24.112], [5.793, 2.253, 23.925], [5.755, 0.504, 25.882], [3.717, 4.067, 20.355], [5.754, 7.509, 25.881], [1.791, 8.54, 19.831], [3.568, 9.086, 16.808], [1.719, 2.883, 16.844], [0.5, 4.005, 25.873], [9.632, 7.505, 24.4], [1.889, 7.558, 22.067], [9.84, 7.523, 22.24], [7.304, 4.028, 22.12], [3.372, 7.367, 20.608], [8.504, 0.5, 20.441], [7.049, 9.251, 25.507], [7.162, 0.51, 21.974], [3.268, 2.256, 24.121], [5.796, 9.25, 23.923], [9.63, 4.005, 24.399], [0.501, 0.504, 25.874], [4.648, 0.614, 22.252], [8.517, 9.254, 24.113], [4.294, 9.276, 20.523], [9.752, 9.297, 20.311], [4.38, 7.508, 24.411], [2.467, 0.236, 18.681], [8.197, 7.503, 25.93], [2.942, 4.005, 25.933], [7.143, 7.572, 22.121], [5.754, 4.007, 25.882], [4.674, 4.043, 22.217], [8.195, 4.005, 25.925], [1.792, 9.254, 25.506], [10.152, 3.981, 22.151], [0.5, 7.505, 25.874], [4.814, 2.322, 20.286], [7.466, 2.366, 20.23], [6.078, 5.802, 21.849], [1.891, 0.319, 21.609], [0.658, 2.073, 21.746], [0.543, 5.749, 23.917], [7.841, 2.566, 14.498], [1.794, 5.753, 25.505], [7.049, 5.755, 25.506], [2.32, 2.617, 20.741], [4.775, 5.835, 20.266], [8.293, 4.792, 18.275], [9.63, 0.506, 24.401], [3.265, 9.257, 24.121], [2.941, 0.505, 25.936], [3.266, 5.756, 24.119], [0.54, 2.253, 23.919], [8.196, 0.503, 25.928], [4.381, 0.506, 24.412], [9.906, 2.177, 20.235], [8.503, 7.575, 20.595], [0.696, 9.198, 21.708], [5.915, 9.266, 21.804], [4.382, 4.007, 24.41], [9.185, 3.113, 16.811], [3.554, 0.731, 20.479], [4.647, 7.452, 22.28], [0.542, 9.25, 23.919], [8.513, 2.254, 24.112], [1.794, 2.254, 25.505], [2.94, 7.505, 25.934], [0.656, 5.889, 21.803], [7.206, 9.212, 20.226], [2.764, 4.195, 16.844], [6.277, 3.107, 14.63], [2.255, 5.437, 20.689], [3.457, 4.295, 15.199], [7.394, 6.445, 16.03], [3.48, 7.509, 18.482], [6.409, 10.211, 17.743], [10.048, 6.043, 16.581], [8.571, 6.189, 17.33], [8.022, 8.425, 12.578], [0.901, 8.85, 17.239], [10.302, 9.732, 13.738], [4.815, 6.571, 16.22], [5.183, 0.469, 18.657], [4.74, 3.768, 10.304], [5.063, 2.666, 13.839], [7.987, 0.248, 18.324], [10.121, 1.154, 15.346], [6.164, 4.294, 15.549], [6.287, 0.314, 16.186], [7.449, 5.782, 20.366], [6.007, 8.511, 17.67], [1.868, 5.557, 17.174], [4.536, 7.703, 17.222], [9.9, 5.829, 20.292], [9.432, 2.663, 15.232], [2.332, 9.078, 18.065], [3.826, 3.969, 18.23], [9.239, 8.465, 13.971], [9.881, 0.474, 22.236]]}, "structure_after_r2SCAN": {"cell_angstrom": [10.5, 10.5, 31.0], "elements": "O O Si O O O O O O O Si O O O Si Si O O Si Si O O Si Si O O Si O Si Si O Si Si Si Si Si O Si Si O Si O Si O O O O O Si O O O O O O Si O O O O O O O Si O O Si O O O O O O Hf Hf Hf O O O Hf O O O O O Hf O O O Hf Hf Hf O O O Hf O O O O O Hf O O O O O O O Hf O O O O Hf O Hf O O Hf Hf O O O Hf O O O O O Hf O Hf Hf Hf Hf O Hf O O O Hf O Hf O Tc Be O O O O Tc O Tc O O O O O O O O O O O O O O Be O Tc Tc O Tc O", "tags": "1010001011010010111101101000001110001111111110101111000010000010000101112211222121112211111212222121121221212212111112122111222222211112111222211111111111111111111111111111111", "positions_angstrom": [[8.517, 8.896, 9.941], [10.096, 2.97, 5.988], [2.3, 0.171, 10.96], [10.276, 7.886, 8.111], [8.275, 9.634, 7.468], [0.673, 5.413, 7.23], [7.54, 3.358, 10.171], [6.567, 9.819, 5.323], [1.086, 6.286, 9.709], [0.95, 0.416, 11.88], [7.968, 6.648, 6.337], [6.383, 6.223, 13.692], [10.433, 0.871, 7.532], [6.603, 4.826, 8.329], [6.327, 5.821, 15.269], [10.237, 1.318, 5.978], [4.23, 5.102, 12.747], [9.709, 1.836, 10.223], [10.032, 1.151, 11.636], [1.014, 4.939, 10.61], [8.426, 7.992, 5.481], [3.191, 1.528, 10.874], [5.487, 6.068, 12.295], [3.906, 7.888, 7.887], [4.888, 7.507, 11.875], [9.047, 0.356, 5.354], [1.273, 0.52, 8.364], [5.052, 3.951, 6.507], [8.095, 9.594, 5.855], [8.754, 8.41, 8.42], [6.395, 5.527, 11.071], [4.691, 8.797, 10.911], [3.196, 2.71, 9.706], [2.573, 0.771, 5.824], [4.541, 2.48, 6.958], [5.128, 10.182, 5.988], [3.393, 9.59, 11.502], [0.912, 3.623, 13.091], [7.757, 9.496, 11.234], [10.268, 2.471, 12.664], [6.208, 4.32, 9.917], [6.151, 9.634, 10.984], [3.864, 3.744, 13.534], [2.222, 3.987, 10.167], [1.132, 5.002, 12.285], [2.347, 10.496, 7.259], [8.689, 0.211, 11.888], [4.578, 6.407, 7.738], [9.119, 3.322, 9.859], [9.96, 4.429, 10.682], [9.366, 6.202, 13.591], [8.811, 8.444, 15.169], [7.896, 7.128, 7.906], [5.435, 1.147, 6.67], [3.135, 2.264, 6.162], [9.962, 4.317, 6.95], [9.27, 7.616, 18.08], [4.354, 2.448, 8.565], [2.32, 7.533, 7.648], [6.473, 6.124, 5.98], [8.878, 5.3, 6.227], [1.109, 0.936, 5.143], [4.298, 8.412, 9.389], [0.96, 6.769, 8.124], [9.624, 3.639, 8.397], [4.681, 8.892, 6.873], [5.628, 5.337, 7.13], [1.867, 1.972, 8.843], [3.78, 10.468, 5.064], [0.172, 3.8, 14.59], [2.413, 3.046, 13.295], [1.5, 10.05, 9.642], [6.58, 6.083, 23.684], [7.834, 2.581, 25.265], [9.413, 4.349, 20.29], [6.899, 2.622, 21.566], [9.303, 6.085, 23.87], [6.58, 2.582, 23.683], [6.542, 0.832, 25.64], [4.449, 4.396, 20.132], [6.541, 7.838, 25.64], [2.498, 8.844, 19.628], [4.165, 9.301, 16.523], [1.723, 3.759, 17.08], [1.288, 4.334, 25.632], [10.419, 7.834, 24.158], [2.642, 7.897, 21.867], [10.586, 7.856, 21.994], [8.077, 4.342, 21.868], [4.115, 7.69, 20.404], [9.252, 0.805, 20.173], [7.837, 9.58, 25.265], [7.923, 0.812, 21.705], [4.055, 2.584, 23.879], [6.583, 9.578, 23.682], [10.417, 4.333, 24.157], [1.288, 0.833, 25.632], [5.42, 0.964, 22.007], [9.304, 9.582, 23.871], [5.031, 9.604, 20.339], [10.477, 9.594, 20.043], [5.167, 7.836, 24.17], [3.223, 0.566, 18.463], [8.984, 7.832, 25.688], [3.729, 4.334, 25.692], [7.919, 7.86, 21.839], [6.541, 4.336, 25.64], [5.444, 4.363, 21.99], [8.982, 4.334, 25.684], [2.579, 9.582, 25.265], [10.925, 4.303, 21.907], [1.287, 7.833, 25.632], [5.566, 2.674, 20.022], [8.225, 2.669, 19.98], [6.851, 6.097, 21.585], [2.628, 0.629, 21.348], [1.412, 2.384, 21.507], [1.33, 6.078, 23.676], [7.826, 2.728, 13.951], [2.581, 6.081, 25.264], [7.836, 6.084, 25.265], [3.08, 2.943, 20.562], [5.52, 6.147, 20.034], [9.475, 4.822, 18.101], [10.418, 0.834, 24.159], [4.052, 9.586, 23.879], [3.728, 0.834, 25.694], [4.053, 6.085, 23.878], [1.327, 2.581, 23.677], [8.984, 0.832, 25.687], [5.168, 0.834, 24.171], [10.669, 2.472, 19.997], [9.252, 7.86, 20.298], [1.426, 9.517, 21.45], [6.682, 9.57, 21.548], [5.169, 4.336, 24.168], [8.884, 2.854, 16.424], [4.304, 1.068, 20.247], [5.427, 7.767, 22.047], [1.329, 9.579, 23.677], [9.3, 2.583, 23.871], [2.581, 2.583, 25.264], [3.727, 7.834, 25.693], [1.41, 6.226, 21.576], [7.929, 9.498, 19.951], [3.036, 4.732, 16.802], [6.311, 3.164, 14.404], [3.006, 5.773, 20.487], [3.526, 4.406, 15.115], [7.867, 6.084, 16.03], [4.234, 7.888, 18.32], [7.102, 10.512, 17.474], [10.618, 6.296, 16.086], [9.277, 6.215, 17.07], [7.875, 8.33, 12.411], [1.548, 9.217, 17.142], [10.695, 8.56, 13.182], [5.366, 6.736, 16.144], [5.925, 0.738, 18.477], [4.756, 3.76, 10.34], [5.064, 2.732, 13.692], [8.702, 0.488, 18.043], [9.837, 0.94, 14.841], [6.241, 4.24, 15.472], [6.923, 0.695, 15.955], [8.187, 6.051, 20.057], [6.693, 8.821, 17.347], [2.511, 6.293, 16.965], [5.186, 7.988, 17.0], [10.657, 6.174, 20.075], [9.328, 2.533, 14.846], [3.033, 9.406, 17.866], [4.211, 4.337, 18.04], [9.208, 7.883, 13.598], [10.633, 0.78, 21.992]]}, "run_times": ["melt and quench of 2 cells with the learned potential PET-MAD, 64 runs (175 atoms): 2,237 to 7,540 s each on 4 vCPUs (AMD EPYC, Intel Xeon).", "r²SCAN relaxation, 126 runs (175 atoms): 213 to 1,659 s each on 16 vCPUs (AMD EPYC, Intel Xeon).", "HSE06 single point, 3 runs (175 atoms): 982 to 1,616 s each on 16 vCPUs (AMD EPYC, Intel Xeon)."]}